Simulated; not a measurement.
{"step": "C2H4* → 2 CH2*", "face": "RhAl(110)", "about": "Part of a network of reactions for the thermal atomic layer deposition of RhAl on itself. The slab was cut from the crystal at rev-vdW-DF2's lattice (a = 2.990 Å), and is 6.4 Å thick, with its lowest 50% of atoms held and Al and Rh outermost. In rev-vdW-DF2 it had the lowest surface energy of 8 endings of 5 low-index faces that aren't polar, each in its smallest cell, at chemical potentials midway between those of the film's equilibria with its two neighbouring solids. In rev-vdW-DF2's tests of this slab with Cl, CO and an adatom, a finer k-mesh than the energies' moved an energy of adsorption by up to 0.04 eV (2.3%), a wider cell (where the site was the same) by 0.009 eV (0.5%), and more held layers by 0.06 eV (3.7%), where the percentages are of those energies' mean size.", "method": "Plane-wave PAW DFT in our DFT code. rev-vdW-DF2 made the structures and vibrations, from starts that learned potentials proposed, and r²SCAN+rVV10, optB88-vdW and RPBE are single points on those structures. optB88-vdW is close kin to rev-vdW-DF2, so their agreement shows little, and RPBE has no dispersion, so it binds large fragments too weakly. A star marks what is adsorbed. Each fragment is alone in its cell on a clean face, where a film that grows is crowded and rough. Energies are electronic, with no zero-point energy unless they say so. The slab is Al32Rh32, with its lowest 32 atoms held, in a cell of 1.01 nm² by 22.5 Å, with a dipole correction. Its k-mesh is 2×2 shifted for structures and 3×3 for energies, which are extrapolated from a Gaussian smearing of 0.2 eV. Each energy had a search for lower electronic states. rev-vdW-DF2's also tested for a magnet, and the other methods have spin only where it found one. Wavenumbers are with the slab held still, so by the reduced mass the stretch of a bond to one of its atoms is too low, by up to about half where that atom is much the lighter. Reactants and products are each at their lowest found, and apart, from runs that aren't among those timed here. Free molecules and solids were relaxed in rev-vdW-DF2 too, in cells and meshes of their own, and each method has one cutoff for them and the slab. Atoms count as bonded within 1.22 times the sum of their covalent radii plus 0.1 Å, and hollows of different stacking aren't told apart.", "search": "The learned potential PET-MAD began 18 scans and 40 guesses with the bonds half made, and refined the lowest, which it also tried at 24 other places. Another learned potential climbed from 32 copies of the lowest tops. DFT tried 3 of the lowest paths, and a lower one may exist. Moves between sites and conformers are taken to be faster than the step. One calculator jumped between all these structures, which is the likely cause of any warning on its trajectory's energy.", "known_errors": ["Against 15 barriers of small molecules on Ru, Rh, Ir and NiAl, derived from measurements (three are those of functionals that match molecular beams, one of them RPBE), the mean absolute error was 0.41 eV (46% of the mean size) in rev-vdW-DF2, 0.50 (55%) in r²SCAN+rVV10, 0.35 (39%) in optB88-vdW and 0.16 (18%) in RPBE. On average rev-vdW-DF2 put the 7 from the gas 0.56 eV (77%) too low, the 5 splittings on the surface 0.29 eV (31%) too low and the 3 recombinations 0.28 eV (22%) too high. In rev-vdW-DF2, 29 differences between them of over 0.2 eV (0.87 on average) were 58% off, and 86% had the right sign. So rev-vdW-DF2 missed our pass mark (0.2 eV and 25%, with differences under 50% off and 85% right in sign). RPBE met it. Trends between faces are barely tested. No measured case had a halogen, a precursor or a large ligand, or was on Mo or a silicide.", "A random 162 steps were searched again on PET-MAD alone, about three times as hard and from another seed. In rev-vdW-DF2 its top was over 0.1 eV lower (about 14% of a typical barrier) in 24, and that much higher in 11. Only 10 of the lower ones were converged saddles that lead to the products, and those were at most 0.5 eV lower.", "As a test of the program alone, VASP made r²SCAN+rVV10 single points on the same structures for 1099 steps of smaller fragments without spin. Its barriers differed from our DFT code's by a mean 0.004 eV (0.6% of their mean size), and by at most 0.03."], "outcome": "The top is a saddle that was converged on DFT's forces, with a negative curvature along its mode. DFT relaxations from its two sides gave the structures before and after it. Those could stop at 0.05 eV/Å, so either may be a shelf and no true minimum.", "top_above_the_reactants_eV": {"rev-vdW-DF2": 1.91, "r²SCAN+rVV10": 1.95, "optB88-vdW": 1.97, "RPBE": 2.06, "range": "0.15 eV, 8% of their mean size (0.06 eV without RPBE)"}, "top_above_the_free_molecule_eV": {"rev-vdW-DF2": 0.81, "r²SCAN+rVV10": 0.68, "optB88-vdW": 0.94, "RPBE": 1.61, "range": "0.93 eV, 92% of their mean size (0.26 eV without RPBE)", "signs": "agree"}, "reaction_energy_eV": {"rev-vdW-DF2": 1.31, "r²SCAN+rVV10": 1.33, "optB88-vdW": 1.39, "RPBE": 1.47, "range": "0.16 eV, 12% of their mean size (0.08 eV without RPBE)", "signs": "agree"}, "rates": {"about": "By transition-state theory, at kT/h over the highest in free energy of the top and the two sides, with no tunnelling, diffusion or count of equivalent paths. Where two fragments meet, a constant is per site, and is to be multiplied by both coverages. The adsorbate's atoms vibrate harmonically on a rigid slab, with imaginary modes and those under 50 cm⁻¹ raised to that, which understates the entropy of what is loosely bound.", "°C": [200, 300, 400], "forward": {"rev-vdW-DF2_zero_point_change_to_the_top_eV": -0.14, "rev-vdW-DF2_prefactor_over_the_top_at_300_°C_per_s": "1.6e+12", "log10_rate_constant_per_s": {"rev-vdW-DF2": [-6.7, -3.3, -1.0], "r²SCAN+rVV10": [-7.1, -3.7, -1.3], "optB88-vdW": [-7.4, -3.9, -1.5], "RPBE": [-8.3, -4.7, -2.1], "range": [1.6, 1.4, 1.1], "range_without_RPBE": [0.7, 0.6, 0.5]}}, "backward": {"rev-vdW-DF2_zero_point_change_to_the_top_eV": 0.03, "rev-vdW-DF2_prefactor_over_the_top_at_300_°C_per_s": "8.4e+12", "log10_rate_constant_per_s": {"rev-vdW-DF2": [6.2, 7.4, 8.2], "r²SCAN+rVV10": [5.9, 7.2, 8.0], "optB88-vdW": [6.3, 7.5, 8.3], "RPBE": [6.2, 7.4, 8.2], "range": [0.4, 0.3, 0.3], "range_without_RPBE": [0.4, 0.3, 0.3]}}, "from_the_gas": {"about": "Of an ideal gas that is trapped at every collision, and then either leaves or takes this step, on 15 sites a nm².", "collisions_per_site_and_s_at_10_Pa": [15000.0, 14000.0, 13000.0], "log10_chance_per_collision": {"rev-vdW-DF2": [-11.8, -10.3, -9.2], "r²SCAN+rVV10": [-10.4, -9.2, -8.2], "optB88-vdW": [-13.3, -11.5, -10.2], "RPBE": [-20.3, -17.3, -15.2], "range": [9.9, 8.1, 7.0], "range_without_RPBE": [2.9, 2.3, 2.0]}}}, "in_rev-vdW-DF2": {"apart": {"C2H4*": "C to 1 Rh (×2)", "CH2*": "C to 1 Al and 2 Rh"}, "along_the_path": {"before": {"eV_against_the_top_on_the_structures_mesh": -1.8, "parting_C1–C4_Å": 1.4, "bonded": "C to 1 Rh (×2)"}, "top": {"eV_against_the_top_on_the_structures_mesh": 0.0, "parting_C1–C4_Å": 2.1, "bonded": "C to 1 Al and 1 Rh (×2)"}, "after": {"eV_against_the_top_on_the_structures_mesh": -0.63, "parting_C1–C4_Å": 3.01, "bonded": "C to 1 Al and 2 Rh (×2)"}}, "at_the_top": {"bonds_to_the_slab_Å": {"C1–Rh(s)": [2.09], "C1–Al(s)": [2.22], "C4–Rh(s)": [2.09], "C4–Al(s)": [2.22]}, "own_bonds_Å": {"C1–H2": 1.11, "C1–H3": 1.09, "C4–H5": 1.11, "C4–H6": 1.09}, "bader_charge_e": -0.98, "bader_charges_e": {"C1": -0.57, "H2": 0.01, "H3": 0.07, "C4": -0.57, "H5": 0.01, "H6": 0.07}, "work_function_eV": {"clean": 5.05, "with_it": 4.6}, "d_band_centre_of_the_bonded_atoms_when_clean_eV": -1.61, "largest_move_of_a_slab_atom_Å": 0.18, "wavenumbers_cm-1": "488i 123 208 234 485 499 561 580 704 775 836 883 1345 1362 2859 2871 3053 3055", "structure_Å": "C1 0.00 0.00 1.55; H2 0.83 -0.56 2.02; H3 -0.78 0.11 2.31; C4 1.21 1.71 1.55; H5 2.02 1.11 2.02; H6 0.85 2.41 2.31; Al(s) 0.94 -1.24 -0.04; Rh(s) -0.05 1.32 -0.07; Al(s) 2.70 1.24 -0.03"}}, "notes": ["No barrier was sought between the gas and its adsorbed state."], "run_times": ["a search for a fragment's poses with the learned potential PET-MAD (70 atoms): 115 s on 16 vCPUs (AMD EPYC).", "a search for a step's saddles with the learned potential PET-MAD (70 atoms): 303 s on 16 vCPUs (AMD EPYC).", "rev-vdW-DF2 search for a saddle and its ends in our DFT code, with the learned potential PET-MAD choosing the steps (70 atoms): 605 s on 16 vCPUs (AMD EPYC).", "rev-vdW-DF2 relaxation of a slab in our DFT code (64 atoms): 21 s on 16 vCPUs (AMD EPYC).", "rev-vdW-DF2 single point on a slab in our DFT code, with a search for lower electronic states, 3 runs (64 to 70 atoms): 12 to 213 s each on 16 vCPUs (AMD EPYC, Intel Xeon).", "r²SCAN+rVV10 single point on a slab in our DFT code, with a search for lower electronic states, 2 runs (64 to 70 atoms): 55 to 99 s each on 16 vCPUs (AMD EPYC).", "optB88-vdW single point on a slab in our DFT code, with a search for lower electronic states, 2 runs (64 to 70 atoms): 19 to 81 s each on 16 vCPUs (AMD EPYC, Intel Xeon).", "RPBE single point on a slab in our DFT code, with a search for lower electronic states, 2 runs (64 to 70 atoms): 16 to 37 s each on 16 vCPUs (AMD EPYC, Intel Xeon).", "searches for saddles and their ends with a learned potential, and not DFT (70 atoms): 20 s on one shared H100.", "rev-vdW-DF2 force constants of an adsorbate by finite differences in our DFT code (70 atoms): 279 s on 16 vCPUs (AMD EPYC)."]}